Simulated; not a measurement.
{"formula": "DyMnGa", "space_group": "P-62m", "property": "altermagnetism and spin splitting", "method": {"name": "r²SCAN", "program": "our DFT code", "known_error": "Its classing of a given order agreed with a second analysis for all 137 antiferromagnets in our tests, so it is as sure as the calculated order and structure."}, "notes": ["The class leaves out the moments of the 4f electrons that are held in the core, and so holds only while those have no order of their own.", "The remaining notes are on the crystal's structure and ground state.", "Dy is calculated as trivalent, with its 4f electrons held in the core, so their moment and levels are left out. Its PAW file is pslibrary's, regenerated with an added f projector that was set by agreement with VASP.", "r²SCAN can give a metal moments that are too large, or that the real one lacks, and can choose the wrong order.", "r²SCAN's large moments on Mn made several metals' volumes over 5% too large in our tests."], "caution": "The crystal's structure or ground state is in some doubt; see the notes after the results.", "values": {"is_altermagnet_without_4f_moments": false, "largest_spin_moment_within_a_sphere_without_4f_moments_μB": 4.0}, "structure": {"cell": {"a": 7.037, "c": 4.272}, "sites": [["Dy", "3f", 0.4234, 0, 0], ["Mn", "3g", 0.7669, 0, 0.5], ["Ga", "1a", 0, 0, 0], ["Ga", "2d", "1/3", "2/3", 0.5]], "relaxed_in": "r²SCAN", "starting_structure": "a calculated one from the Materials Project"}, "ground_state": {"method": "r²SCAN", "program": "our DFT code", "energy_above_hull_meV_per_atom": 0, "magnetic_order_without_4f_moments": "antiferromagnetic", "kind_of_order_is_decided_in_this_method": false}, "notes_on_the_results": {"notes": ["In the calculated order, spins are opposed in 2/3 of the Mn–Mn pairs at 2.84 Å. The real crystal's pattern can be another.", "It isn't an altermagnet, since a translation takes one spin's atoms to the other's, which makes the two spins' bands the same at every k-point. None of the orders that were searched is one.", "The remaining notes are on the crystal's structure and ground state.", "The magnetic order is undecided, since the lowest states are too close to rank with confidence.", "A non-collinear magnetic order, of which none was calculated, is likely to be lower.", "In its magnetic order, a distortion shifts atoms by up to 0.03 Å, which is averaged out in the structure that is given."]}}